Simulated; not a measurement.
{"fragment": "C2H6", "formula": "C2H6", "face": "CsCl-type RuSi(110)", "about": "Part of a network of reactions for the thermal atomic layer deposition of RuSi on itself. The slab was cut from the crystal at rev-vdW-DF2's lattice (a = 2.931 Å), and is 6.3 Å thick, with its lowest 50% of atoms held and Ru and Si outermost. In rev-vdW-DF2 it had the lowest surface energy of 8 endings of 5 low-index faces that aren't polar, each in its smallest cell, at chemical potentials midway between those of the film's equilibria with its two neighbouring solids. In rev-vdW-DF2's tests of this slab with Cl, CO and an adatom, a finer k-mesh than the energies' moved an energy of adsorption by up to 0.03 eV (1.5%), a wider cell (where the site was the same) by 0.02 eV (1.1%), and more held layers by 0.04 eV (2.2%), where the percentages are of those energies' mean size. The film is taken to be this form of the crystal, though it may grow in another, or be amorphous.", "method": "Plane-wave PAW DFT. rev-vdW-DF2 made the structures and vibrations, from starts that learned potentials proposed, and r²SCAN+rVV10, optB88-vdW and RPBE are single points on those structures. optB88-vdW is close kin to rev-vdW-DF2, so their agreement shows little, and RPBE has no dispersion, so it binds large fragments too weakly. A star marks what is adsorbed. Each fragment is alone in its cell on a clean face, where a film that grows is crowded and rough. Energies are electronic, with no zero-point energy unless they say so. The slab is Ru32Si32, with its lowest 32 atoms held, in a cell of 0.97 nm² by 25 Å, with a dipole correction. Its k-mesh is 2×2 shifted for structures and 3×3 for energies, which are extrapolated from a Gaussian smearing of 0.2 eV. Each energy had a search for lower electronic states. rev-vdW-DF2's also tested for a magnet, and the other methods have spin only where it found one. Free molecules and solids were relaxed in rev-vdW-DF2 too, in cells and meshes of their own, and each method has one cutoff for them and the slab. Atoms count as bonded within 1.22 times the sum of their covalent radii plus 0.1 Å, and hollows of different stacking aren't told apart. Wavenumbers are with the slab held still, so by the reduced mass the stretch of a bond to one of its atoms is too low, by up to about half where that atom is much the lighter.", "search": "The learned potential PET-MAD relaxed 40 starts, which were made by docking it at random sites. It then tried 16 changes to the lowest. Another learned potential relaxed 96 more starts. DFT relaxed 5 of the proposed structures.", "known_errors": ["Against 9 binding energies of H, O and small molecules on Ru, Rh and Ir, derived from measurements, the mean absolute error was 0.33 eV (29% of the mean size) in rev-vdW-DF2, 0.49 (43%) in r²SCAN+rVV10, 0.33 (29%) in optB88-vdW and 0.29 (25%) in RPBE. In rev-vdW-DF2, all of them were too strong. RPBE's error is mostly that of NH₃ and two alkanes, which it binds too weakly or not at all. In rev-vdW-DF2, 7 differences between them of over 0.2 eV (0.61 on average) were 25% off, and 100% had the right sign. So rev-vdW-DF2 missed our pass mark (0.2 eV and 25%, with differences under 50% off and 85% right in sign). Trends between faces are barely tested. No measured case had a halogen, a precursor or a large ligand, or was on Mo or a compound.", "A random 75 early fragments were searched again, about three times as hard and from another seed. In rev-vdW-DF2 that found a state over 0.1 eV lower (3% of a mean formation energy) in 6 of them, by at most 0.8 eV. The larger ones among them had had about 50 to 65 starts on PET-MAD, where later ones have 112."], "adsorption_energy_eV": {"reaction": "C2H6(g) → C2H6*", "rev-vdW-DF2": -0.25, "r²SCAN+rVV10": -0.3, "optB88-vdW": -0.3, "RPBE": 0.18, "range": "0.48 eV, 186% of their mean size (0.05 eV without RPBE)", "signs": "differ, but only by RPBE's"}, "formation_energy_eV": {"reaction": "2 CH4(g) → C2H6* + H2(g)", "rev-vdW-DF2": 0.47, "r²SCAN+rVV10": 0.5, "optB88-vdW": 0.42, "RPBE": 1.01, "range": "0.59 eV, 98% of their mean size (0.08 eV without RPBE)", "signs": "agree"}, "desorption": {"about": "Whole, by detailed balance with an ideal gas, assuming that every collision sticks with no barrier, on 15 sites a nm². It may react sooner. The adsorbate's atoms vibrate harmonically on a rigid slab, with imaginary modes and those under 50 cm⁻¹ raised to that, which understates the entropy of what is loosely bound.", "°C": [200, 300, 400], "rev-vdW-DF2_zero_point_change_on_adsorbing_eV": -0.0, "free_energy_of_adsorption_at_10_Pa_eV": {"rev-vdW-DF2": [0.73, 0.92, 1.11], "r²SCAN+rVV10": [0.67, 0.86, 1.05], "optB88-vdW": [0.68, 0.87, 1.06]}, "log10_rate_constant_per_s": {"rev-vdW-DF2": [11.9, 12.2, 12.4], "r²SCAN+rVV10": [11.3, 11.7, 12.0], "optB88-vdW": [11.4, 11.8, 12.0], "range": [0.6, 0.5, 0.4]}, "unbound_at_this_structure_or_too_weakly_bound_for_a_rate_in": ["RPBE"]}, "in_rev-vdW-DF2": {"bonded": "no bond to the slab", "bonds_to_the_slab_Å": "none, and the nearest contact is 2.51 Å", "own_bonds_Å": {"C1–H2": 1.1, "C1–H3": 1.11, "C1–H4": 1.1, "C1–C5": 1.52, "C5–H6": 1.1, "C5–H7": 1.11, "C5–H8": 1.1}, "bader_charge_e": -0.03, "bader_charges_e": {"C1": 0.03, "H2": -0.01, "H3": -0.03, "H4": -0.0, "C5": 0.03, "H6": -0.01, "H7": -0.04, "H8": -0.0}, "work_function_eV": {"clean": 5.14, "with_it": 4.87}, "largest_move_of_a_slab_atom_Å": 0.02, "wavenumbers_cm-1": "14i 31 65 68 117 133 319 787 796 987 1156 1173 1346 1360 1410 1426 1435 1440 2797 2868 2960 2965 3001 3010", "structure_Å": "C1 0.00 0.00 3.43; H2 -0.91 0.62 3.39; H3 -0.07 -0.72 2.59; H4 -0.03 -0.58 4.36; C5 1.27 0.84 3.33; H6 2.17 0.22 3.36; H7 1.30 1.41 2.37; H8 1.33 1.58 4.13"}, "run_times": ["a search for a fragment's poses with the learned potential PET-MAD (72 atoms): 197 s on 16 vCPUs (AMD EPYC).", "relaxations with a learned potential, and not DFT (72 atoms): 17 s on one shared H100.", "rev-vdW-DF2 relaxation of a slab, 6 runs (64 to 72 atoms): 22 to 236 s each on 16 vCPUs (AMD EPYC).", "rev-vdW-DF2 single point on a slab, with a search for lower electronic states, 3 runs (64 to 72 atoms): 13 to 290 s each on 16 vCPUs (AMD EPYC).", "r²SCAN+rVV10 single point on a slab, with a search for lower electronic states, 2 runs (64 to 72 atoms): 79 to 183 s each on 16 vCPUs (AMD EPYC, Intel Xeon).", "optB88-vdW single point on a slab, with a search for lower electronic states, 2 runs (64 to 72 atoms): 22 to 114 s each on 16 vCPUs (AMD EPYC, Intel Xeon).", "RPBE single point on a slab, with a search for lower electronic states, 2 runs (64 to 72 atoms): 19 to 50 s each on 16 vCPUs (AMD EPYC).", "rev-vdW-DF2 force constants of an adsorbate by finite differences in the DFT code, 2 runs (72 atoms): 290 to 417 s each on 16 vCPUs (AMD EPYC)."]}